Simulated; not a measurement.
{"formula": "Zr4PtCu3", "space_group": "Pmm2", "property": "relaxed structure and formation energy", "method": {"name": "r²SCAN", "program": "dft", "known_error": "On alloys and other crystals with few anions or none in our tests, it missed measured formation enthalpies by 0.05 eV per atom and volumes by 1.5% on average. Its competing phases and elements may have used any of our builds. Put on one zero, their energies agreed within 0.13 meV per atom in nine of ten, but about one magnetic run in fifty ended in another state."}, "notes": ["A learned potential took the relaxation's first steps, and DFT finished it. No distortion of lower symmetry was looked for, except any that an order of spins or orbitals brings, so the crystal may be unstable against one.", "The values with spin–orbit coupling rest on a further run, with no atom moved and the spins started along c. All the others leave it out.", "The hull is built from a list of measured and predicted phases of these elements, in the same method. Most of those were relaxed by a learned potential and then loosely by DFT, which in a few left the potential's cell as it was.", "In our tests the cohesive energies of 22 transition metals missed by 0.4 eV per atom on average, and a compound carries its elements' errors in proportion.", "The states at the Fermi level are averaged over about 0.1 eV.", "A label such as Zr1 counts that element's sites, in the structure's order.", "The formation energy is relative to ω-Zr (lower in r²SCAN than its usual form), fcc Pt and fcc Cu.", "Our list of phases has no other structure of this formula, so none was compared."], "caution": "Some of these results are doubtful; see the notes after them.", "values": {"formation_energy_eV_per_atom": -0.39, "energy_above_hull_meV_per_atom": 35, "cohesive_energy_eV_per_atom": 5.41, "band_gap_eV": 0.0, "states_at_fermi_level_per_eV_per_atom": 0.73, "unenhanced_sommerfeld_coefficient_mJ_per_K2_per_mol_of_atoms": 1.72, "density_g_per_cm3": 8.65, "volume_Å3_per_atom": 18.01, "magnetic_order": "antiferromagnetic", "kind_of_order_is_decided_in_this_method": false, "net_moment_μB_per_formula_unit": 0.0, "formation_energy_with_spin_orbit_eV_per_atom": -0.391, "band_gap_with_spin_orbit_eV": 0.0, "states_at_fermi_level_with_spin_orbit_per_eV_per_atom": 0.73, "dimensions_of_bonding": 3, "is_polar": true, "nearest_neighbours_Å": {"Cu–Cu": 2.6, "Pt–Cu": 2.68, "Zr–Cu": 2.76, "Zr–Pt": 2.76}, "neighbours": {"Zr1": "6 Cu (4 at 2.76 and 2 at 2.77 Å), 1 Pt at 2.87 Å and 6 Zr (2 at 3.35 and 4 at 3.48 Å)", "Zr2": "7 Cu (4 at 2.78, 1 at 2.80 and 2 at 2.83 Å) and 6 Zr (2 at 3.35 and 4 at 3.42 Å)", "Zr3": "5 Cu (4 at 2.76 and 1 at 2.86 Å), 2 Pt at 2.89 Å and 6 Zr (2 at 3.35 and 4 at 3.42 Å)", "Zr4": "4 Pt at 2.76 Å, 3 Cu (2 at 2.87 and 1 at 2.88 Å) and 6 Zr (2 at 3.35 and 4 at 3.48 Å)", "Pt": "2 Cu at 2.68 Å, 7 Zr (4 at 2.76, 1 at 2.87 and 2 at 2.89 Å) and 2 Pt at 3.35 Å", "Cu1": "2 Pt at 2.68 Å and 7 Zr (4 at 2.76, 1 at 2.80 and 2 at 2.87 Å)", "Cu2 and Cu3": "2 Cu at 2.60 Å and 7 Zr at 2.76 to 2.88 Å"}, "lowest_mixture_of_other_formulas": [{"formula": "Zr7Cu10", "space_group": "Cmce", "share_of_atoms": 0.425, "formation_energy_eV_per_atom": -0.183, "structure_is_from": "the Materials Project"}, {"formula": "Zr2PtCu", "space_group": "P2_1/m", "share_of_atoms": 0.35, "formation_energy_eV_per_atom": -0.686, "structure_is_from": "Alexandria"}, {"formula": "Zr4PtCu", "space_group": "I422", "share_of_atoms": 0.225, "formation_energy_eV_per_atom": -0.479, "structure_is_from": "Alexandria"}], "energy_above_that_mixture_meV_per_atom": 35}, "structure": {"cell": {"a": 3.353, "b": 4.173, "c": 10.296}, "sites": [["Zr", "1a", 0, 0, 0], ["Zr", "1b", 0, 0.5, 0.2856], ["Zr", "1c", 0.5, 0, 0.4918], ["Zr", "1d", 0.5, 0.5, 0.7844], ["Pt", "1a", 0, 0, 0.7208], ["Cu", "1b", 0, 0.5, 0.5578], ["Cu", "1c", 0.5, 0, 0.2143], ["Cu", "1d", 0.5, 0.5, 0.0643]], "relaxed_in": "r²SCAN", "before_relaxation": {"source": "a calculated one from the Alexandria database", "space_group": "Pmm2", "cell": {"a": 3.327, "b": 4.238, "c": 10.372}, "sites": [["Zr", "1a", 0, 0, 0], ["Zr", "1b", 0, 0.5, 0.293], ["Zr", "1c", 0.5, 0, 0.494], ["Zr", "1d", 0.5, 0.5, 0.7915], ["Pt", "1a", 0, 0, 0.7224], ["Cu", "1b", 0, 0.5, 0.5635], ["Cu", "1c", 0.5, 0, 0.218], ["Cu", "1d", 0.5, 0.5, 0.0697]]}}, "notes_on_the_results": {"notes": ["The magnetic order is undecided, since the lowest states are too close to rank with confidence. DFT often gives a metal weak moments that the real one lacks, so this one's may not be real."]}, "run_times": {"relaxation_and_ground_state": ["The learned potential PET-MAD, first guess at the structure, which DFT may not use (8 atoms): 10 s on 4 vCPUs (AMD EPYC).", "r²SCAN single point, 8 runs (8 atoms): from 12 s (252 k-points, light settings) to 36 s (252 k-points, spin-polarised, light settings) on 4 vCPUs (AMD EPYC), summing to 3.5 min.", "r²SCAN single point, 11 runs (spin-polarised): from 24 s (8 atoms, 594 k-points) to 74 s (16 atoms, 126 k-points, light settings) on 16 vCPUs (AMD EPYC), summing to 6.8 min.", "r²SCAN relaxation (8 atoms, 270 k-points, spin-polarised, 6 steps): 33 s on 16 vCPUs (AMD EPYC).", "r²SCAN single point with band energies (16 atoms, 324 k-points, bands at 174 k-points, spin-polarised): 98 s on 16 vCPUs (AMD EPYC).", "r²SCAN single point with density of states (16 atoms, 70 k-points, 560-point k-mesh for the density of states, spin-polarised): 46 s on 16 vCPUs (AMD EPYC).", "r²SCAN+SOC single point with density of states (16 atoms, 70 k-points, 560-point k-mesh for the density of states): 2.5 min on 16 vCPUs (AMD EPYC).", "Together these used 3.5 vCPU-hours."]}}